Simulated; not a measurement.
{"material": "amorphous Ti₀.₈Hf₀.₂O₂ on GaN", "family": "amorphous insulators on GaN and silicon carbide", "design": {"channel": "GaN", "host": "Ti", "guest": "Hf", "share": 0.2, "nitrogen": 0}, "what": "one periodic stack of amorphous Ti₀.₈Hf₀.₂O₂ and GaN(0001), with two interfaces", "formula": "Ga120Hf7Ti28H18N120O79", "method": "Quenched from the melt with the learned potential PET-MAD, and partly relaxed in r²SCAN with the channel's inner planes held. The barriers use this stack's line-up, HSE06 edges for the channel, and dielectric-dependent PBE0 edges for the vibrating glass. The channel is two mirrored halves, whose backs are capped with hydrogen and face each other across a gap.", "check_against_measurements": {"summary": "Barriers for holes were compared with 18 photoemission values from three groups, mostly of simple oxides on GaN. A change of insulator within one group's values was 0.63 eV off, against 1.03 eV for predicting no change, but among the metal oxides alone it was hardly better than predicting no change. Barriers for electrons failed the same check (1.6 eV off, no better than no change), and oxynitrides, the interface's own dipole and the other properties are unchecked.", "properties": {"barrier for holes": {"bar": "missed, with an error in a change of 0.63 eV, where 0.5 was allowed and predicting no change gives 1.03", "least_change_taken_as_resolved": "0.65 eV"}}, "failed": {"barrier for electrons": "an error in a change of 1.63 eV, against a bar of 0.50 and 1.60 for predicting no change"}}, "known_limit": "Against 12 measured cases on GaN and SiC, ten of this method's conduction edges were within about 0.8 eV, as often high as low. MgO's was about 3 eV too low, and that of an oxide of Al and Ti 1.5 eV too high. So a change in the barrier for electrons between insulators was no better than predicting none.", "caveats": ["By our own rule, a cell is partly crystallised if its cations' strongest Bragg peak is over half a perfect crystal's. Glassy ones have 0.15 to 0.4 of it, and some lie between.", "The hybrid's gaps of these glasses can miss those of real films by about 2 eV either way. Silica's is 9.9 eV against a measured 8.9 (Afanas'ev and Stesmans, 2000), and MgO's barriers on GaN are 2.3 eV for holes and 0.1 for electrons, against a measured 1.2 and 2.8 (Supardan and colleagues, 2019)."], "against_photoemission": "This very pair wasn't compared. In the check's TiO₂ on GaN, the insulator's conduction edge over the channel's valence edge is 0.53 eV above one group's measured value, and the barrier for holes is 0.34 eV above one group's measured value. This design may miss by another amount.", "quench_ps": 14.1, "partly_crystallised": false, "strongest_bragg_peak_of_the_cations": 0.398, "barriers_ev": {"electrons": 0.911, "holes": 0.739}, "r2scan_gap_at_one_k_point_ev": 2.318, "largest_force_left_ev_angstrom": 0.086, "structure_from_learned_potential": {"lattice_angstrom": [[9.567, 5.524, 0.0], [-9.567, 5.524, 0.0], [0.0, 0.0, 43.853]], "sites_fractional": [["Ga", 0.0032, 0.5052, 0.6395], ["Ga", 0.1653, 0.8358, 0.6379], ["Ga", 0.9923, 0.0026, 0.6434], ["Ga", 0.1667, 0.3306, 0.6429], ["Ga", 0.3336, 0.6695, 0.639], ["Ga", 0.3325, 0.1657, 0.637], ["Ga", 0.4982, 0.5055, 0.6386], ["Ga", 0.6652, 0.8378, 0.6413], ["Ga", 0.4998, 0.0037, 0.64], ["Ga", 0.6735, 0.3472, 0.6407], ["Ga", 0.832, 0.6743, 0.6394], ["Ga", 0.8297, 0.1709, 0.6382], ["N", 0.1687, 0.6711, 0.6244], ["N", 0.3334, 0.0005, 0.6242], ["N", 0.1622, 0.164, 0.626], ["N", 0.3269, 0.4988, 0.6254], ["N", 0.5005, 0.838, 0.6249], ["N", 0.5011, 0.3372, 0.6255], ["N", 0.6629, 0.671, 0.625], ["N", 0.8307, 0.0022, 0.6255], ["N", 0.6627, 0.1744, 0.6254], ["N", 0.8401, 0.511, 0.6245], ["N", 0.0011, 0.8418, 0.6256], ["N", 0.0027, 0.3362, 0.6266], ["Ga", 0.1671, 0.6672, 0.5802], ["Ga", 0.3336, 0.9997, 0.58], ["Ga", 0.1647, 0.1659, 0.5812], ["Ga", 0.3317, 0.4993, 0.5809], ["Ga", 0.5007, 0.834, 0.5807], ["Ga", 0.5009, 0.3342, 0.5807], ["Ga", 0.6662, 0.6676, 0.5806], ["Ga", 0.8333, 0.9995, 0.581], ["Ga", 0.6654, 0.1676, 0.5808], ["Ga", 0.8345, 0.5015, 0.5804], ["Ga", 0.0001, 0.8352, 0.581], ["Ga", 0.0015, 0.334, 0.5812], ["N", 0.0, 0.5, 0.566], ["N", 0.1667, 0.8333, 0.566], ["N", 0.0, 0.0, 0.566], ["N", 0.1667, 0.3333, 0.566], ["N", 0.3333, 0.6667, 0.566], ["N", 0.3333, 0.1667, 0.566], ["N", 0.5, 0.5, 0.566], ["N", 0.6667, 0.8333, 0.566], ["N", 0.5, 0.0, 0.566], ["N", 0.6667, 0.3333, 0.566], ["N", 0.8333, 0.6667, 0.566], ["N", 0.8333, 0.1667, 0.566], ["Ga", 0.0, 0.5, 0.5214], ["Ga", 0.1667, 0.8333, 0.5214], ["Ga", 0.0, 0.0, 0.5214], ["Ga", 0.1667, 0.3333, 0.5214], ["Ga", 0.3333, 0.6667, 0.5214], ["Ga", 0.3333, 0.1667, 0.5214], ["Ga", 0.5, 0.5, 0.5214], ["Ga", 0.6667, 0.8333, 0.5214], ["Ga", 0.5, 0.0, 0.5214], ["Ga", 0.6667, 0.3333, 0.5214], ["Ga", 0.8333, 0.6667, 0.5214], ["Ga", 0.8333, 0.1667, 0.5214], ["N", 0.1667, 0.6667, 0.5068], ["N", 0.3333, 1.0, 0.5068], ["N", 0.1667, 0.1667, 0.5068], ["N", 0.3333, 0.5, 0.5068], ["N", 0.5, 0.8333, 0.5068], ["N", 0.5, 0.3333, 0.5068], ["N", 0.6667, 0.6667, 0.5068], ["N", 0.8333, 1.0, 0.5068], ["N", 0.6667, 0.1667, 0.5068], ["N", 0.8333, 0.5, 0.5068], ["N", 0.0, 0.8333, 0.5068], ["N", 1.0, 0.3333, 0.5068], ["Ga", 0.1667, 0.6667, 0.4621], ["Ga", 0.3333, 1.0, 0.4621], ["Ga", 0.1667, 0.1667, 0.4621], ["Ga", 0.3333, 0.5, 0.4621], ["Ga", 0.5, 0.8333, 0.4621], ["Ga", 0.5, 0.3333, 0.4621], ["Ga", 0.6667, 0.6667, 0.4621], ["Ga", 0.8333, 1.0, 0.4621], ["Ga", 0.6667, 0.1667, 0.4621], ["Ga", 0.8333, 0.5, 0.4621], ["Ga", 0.0, 0.8333, 0.4621], ["Ga", 1.0, 0.3333, 0.4621], ["N", 0.0, 0.5, 0.4475], ["N", 0.1667, 0.8333, 0.4475], ["N", 0.0, 0.0, 0.4475], ["N", 0.1667, 0.3333, 0.4475], ["N", 0.3333, 0.6667, 0.4475], ["N", 0.3333, 0.1667, 0.4475], ["N", 0.5, 0.5, 0.4475], ["N", 0.6667, 0.8333, 0.4475], ["N", 0.5, 0.0, 0.4475], ["N", 0.6667, 0.3333, 0.4475], ["N", 0.8333, 0.6667, 0.4475], ["N", 0.8333, 0.1667, 0.4475], ["Ga", 0.0, 0.5, 0.4029], ["Ga", 0.1667, 0.8333, 0.4029], ["Ga", 0.0, 0.0, 0.4029], ["Ga", 0.1667, 0.3333, 0.4029], ["Ga", 0.3333, 0.6667, 0.4029], ["Ga", 0.3333, 0.1667, 0.4029], ["Ga", 0.5, 0.5, 0.4029], ["Ga", 0.6667, 0.8333, 0.4029], ["Ga", 0.5, 0.0, 0.4029], ["Ga", 0.6667, 0.3333, 0.4029], ["Ga", 0.8333, 0.6667, 0.4029], ["Ga", 0.8333, 0.1667, 0.4029], ["N", 0.1667, 0.6667, 0.3883], ["N", 0.3333, 1.0, 0.3883], ["N", 0.1667, 0.1667, 0.3883], ["N", 0.3333, 0.5, 0.3883], ["N", 0.5, 0.8333, 0.3883], ["N", 0.5, 0.3333, 0.3883], ["N", 0.6667, 0.6667, 0.3883], ["N", 0.8333, 1.0, 0.3883], ["N", 0.6667, 0.1667, 0.3883], ["N", 0.8333, 0.5, 0.3883], ["N", 0.0, 0.8333, 0.3883], ["N", 1.0, 0.3333, 0.3883], ["H", 0.3333, 1.0, 0.3651], ["H", 0.1667, 0.1667, 0.3651], ["H", 0.3333, 0.5, 0.3651], ["H", 0.5, 0.8333, 0.3651], ["H", 0.6667, 0.6667, 0.3651], ["H", 0.6667, 0.1667, 0.3651], ["H", 0.8333, 0.5, 0.3651], ["H", 0.0, 0.8333, 0.3651], ["H", 1.0, 0.3333, 0.3651], ["Ga", 0.0046, 0.4996, 0.0002], ["Ga", 0.168, 0.8332, 0.002], ["Ga", 0.9987, 0.9999, 1.0], ["Ga", 0.1697, 0.3364, 0.002], ["Ga", 0.3415, 0.6661, 0.9981], ["Ga", 0.3344, 0.1663, 0.0005], ["Ga", 0.5064, 0.4995, 0.0001], ["Ga", 0.669, 0.8302, 0.0016], ["Ga", 0.4995, 0.9969, 0.001], ["Ga", 0.6648, 0.3285, 0.0022], ["Ga", 0.8366, 0.662, 0.0017], ["Ga", 0.8321, 0.1671, 0.9979], ["N", 0.1738, 0.6679, 0.0142], ["N", 0.3329, 0.0004, 0.0153], ["N", 0.1679, 0.1668, 0.0146], ["N", 0.3388, 0.5003, 0.0149], ["N", 0.5015, 0.8318, 0.0148], ["N", 0.4973, 0.3302, 0.0156], ["N", 0.6724, 0.6647, 0.016], ["N", 0.8333, 0.0019, 0.014], ["N", 0.6657, 0.1623, 0.0149], ["N", 0.8367, 0.4947, 0.0157], ["N", 0.0003, 0.8336, 0.0145], ["N", 0.9998, 0.3313, 0.0143], ["Ga", 0.1683, 0.6666, 0.059], ["Ga", 0.3336, 0.0006, 0.0596], ["Ga", 0.1672, 0.1667, 0.0592], ["Ga", 0.3347, 0.5006, 0.0592], ["Ga", 0.4996, 0.8326, 0.0592], ["Ga", 0.4993, 0.3331, 0.0596], ["Ga", 0.6672, 0.6661, 0.0598], ["Ga", 0.8334, 0.0009, 0.0588], ["Ga", 0.667, 0.1659, 0.0593], ["Ga", 0.8341, 0.4994, 0.0597], ["Ga", 0.9998, 0.8336, 0.0594], ["Ga", 0.9993, 0.3327, 0.059], ["N", 0.0, 0.5, 0.0738], ["N", 0.1667, 0.8333, 0.0738], ["N", 0.0, 0.0, 0.0738], ["N", 0.1667, 0.3333, 0.0738], ["N", 0.3333, 0.6667, 0.0738], ["N", 0.3333, 0.1667, 0.0738], ["N", 0.5, 0.5, 0.0738], ["N", 0.6667, 0.8333, 0.0738], ["N", 0.5, 0.0, 0.0738], ["N", 0.6667, 0.3333, 0.0738], ["N", 0.8333, 0.6667, 0.0738], ["N", 0.8333, 0.1667, 0.0738], ["Ga", 0.0, 0.5, 0.1184], ["Ga", 0.1667, 0.8333, 0.1184], ["Ga", 0.0, 0.0, 0.1184], ["Ga", 0.1667, 0.3333, 0.1184], ["Ga", 0.3333, 0.6667, 0.1184], ["Ga", 0.3333, 0.1667, 0.1184], ["Ga", 0.5, 0.5, 0.1184], ["Ga", 0.6667, 0.8333, 0.1184], ["Ga", 0.5, 0.0, 0.1184], ["Ga", 0.6667, 0.3333, 0.1184], ["Ga", 0.8333, 0.6667, 0.1184], ["Ga", 0.8333, 0.1667, 0.1184], ["N", 0.1667, 0.6667, 0.133], ["N", 0.3333, 1.0, 0.133], ["N", 0.1667, 0.1667, 0.133], ["N", 0.3333, 0.5, 0.133], ["N", 0.5, 0.8333, 0.133], ["N", 0.5, 0.3333, 0.133], ["N", 0.6667, 0.6667, 0.133], ["N", 0.8333, 1.0, 0.133], ["N", 0.6667, 0.1667, 0.133], ["N", 0.8333, 0.5, 0.133], ["N", 0.0, 0.8333, 0.133], ["N", 1.0, 0.3333, 0.133], ["Ga", 0.1667, 0.6667, 0.1777], ["Ga", 0.3333, 1.0, 0.1777], ["Ga", 0.1667, 0.1667, 0.1777], ["Ga", 0.3333, 0.5, 0.1777], ["Ga", 0.5, 0.8333, 0.1777], ["Ga", 0.5, 0.3333, 0.1777], ["Ga", 0.6667, 0.6667, 0.1777], ["Ga", 0.8333, 1.0, 0.1777], ["Ga", 0.6667, 0.1667, 0.1777], ["Ga", 0.8333, 0.5, 0.1777], ["Ga", 0.0, 0.8333, 0.1777], ["Ga", 1.0, 0.3333, 0.1777], ["N", 0.0, 0.5, 0.1923], ["N", 0.1667, 0.8333, 0.1923], ["N", 0.0, 0.0, 0.1923], ["N", 0.1667, 0.3333, 0.1923], ["N", 0.3333, 0.6667, 0.1923], ["N", 0.3333, 0.1667, 0.1923], ["N", 0.5, 0.5, 0.1923], ["N", 0.6667, 0.8333, 0.1923], ["N", 0.5, 0.0, 0.1923], ["N", 0.6667, 0.3333, 0.1923], ["N", 0.8333, 0.6667, 0.1923], ["N", 0.8333, 0.1667, 0.1923], ["Ga", 0.0, 0.5, 0.2369], ["Ga", 0.1667, 0.8333, 0.2369], ["Ga", 0.0, 0.0, 0.2369], ["Ga", 0.1667, 0.3333, 0.2369], ["Ga", 0.3333, 0.6667, 0.2369], ["Ga", 0.3333, 0.1667, 0.2369], ["Ga", 0.5, 0.5, 0.2369], ["Ga", 0.6667, 0.8333, 0.2369], ["Ga", 0.5, 0.0, 0.2369], ["Ga", 0.6667, 0.3333, 0.2369], ["Ga", 0.8333, 0.6667, 0.2369], ["Ga", 0.8333, 0.1667, 0.2369], ["N", 0.1667, 0.6667, 0.2515], ["N", 0.3333, 1.0, 0.2515], ["N", 0.1667, 0.1667, 0.2515], ["N", 0.3333, 0.5, 0.2515], ["N", 0.5, 0.8333, 0.2515], ["N", 0.5, 0.3333, 0.2515], ["N", 0.6667, 0.6667, 0.2515], ["N", 0.8333, 1.0, 0.2515], ["N", 0.6667, 0.1667, 0.2515], ["N", 0.8333, 0.5, 0.2515], ["N", 0.0, 0.8333, 0.2515], ["N", 1.0, 0.3333, 0.2515], ["H", 0.3333, 1.0, 0.2748], ["H", 0.1667, 0.1667, 0.2748], ["H", 0.3333, 0.5, 0.2748], ["H", 0.5, 0.8333, 0.2748], ["H", 0.6667, 0.6667, 0.2748], ["H", 0.6667, 0.1667, 0.2748], ["H", 0.8333, 0.5, 0.2748], ["H", 0.0, 0.8333, 0.2748], ["H", 1.0, 0.3333, 0.2748], ["Ti", 0.1544, 0.1749, 0.9417], ["O", 0.7367, 0.2947, 0.8628], ["O", 0.9579, 0.0243, 0.6863], ["O", 0.8002, 0.1718, 0.6789], ["Ti", 0.5417, 0.664, 0.9353], ["O", 0.8277, 0.7518, 0.6764], ["O", 0.4465, 0.9146, 0.7801], ["O", 0.1217, 0.5941, 0.7455], ["Ti", 0.329, 0.9916, 0.9394], ["Ti", 0.4796, 0.8224, 0.7045], ["Ti", 0.2137, 0.8163, 0.8656], ["O", 0.8269, 0.2264, 0.7827], ["O", 0.356, 0.6892, 0.6808], ["Hf", 0.4985, 0.8171, 0.8151], ["Ti", 0.1054, 0.6715, 0.707], ["O", 0.2772, 0.6748, 0.8001], ["O", 0.4771, 0.4983, 0.6801], ["O", 0.2906, 0.943, 0.9007], ["Ti", 0.7917, 0.0539, 0.7062], ["O", 0.9834, 0.9237, 0.7953], ["O", 0.7195, 0.65, 0.7334], ["O", 0.6514, 0.7951, 0.9611], ["O", 0.1326, 0.2058, 0.9043], ["O", 0.4572, 0.9774, 0.96], ["Ti", 0.6552, 0.7462, 0.7594], ["O", 0.8594, 0.6028, 0.849], ["O", 0.3673, 0.5217, 0.905], ["O", 0.6236, 0.9392, 0.8516], ["O", 0.3418, 0.1559, 0.68], ["O", 0.8492, 0.1137, 0.8949], ["O", 0.6079, 0.7972, 0.9039], ["O", 0.9587, 0.3727, 0.8398], ["Ti", 0.144, 0.5057, 0.823], ["O", 0.9472, 0.6754, 0.7181], ["O", 0.8032, 0.4113, 0.9157], ["O", 0.8089, 0.9055, 0.739], ["O", 0.4681, 0.9873, 0.6829], ["O", 0.1798, 0.6671, 0.9125], ["O", 0.6351, 0.3299, 0.9615], ["Ti", 0.2645, 0.774, 0.7678], ["O", 0.0952, 0.4013, 0.7885], ["Ti", 0.6249, 0.0835, 0.7705], ["Ti", 0.7859, 0.2217, 0.9185], ["Ti", 0.6045, 0.5239, 0.8104], ["O", 0.9525, 0.534, 0.7962], ["O", 0.6073, 0.1081, 0.9069], ["O", 0.3058, 0.1413, 0.956], ["Ti", 0.1396, 0.0117, 0.7694], ["O", 0.4094, 0.6736, 0.8495], ["O", 0.8245, 0.4132, 0.7391], ["O", 0.3307, 0.0605, 0.7399], ["Ti", 0.4413, 0.2604, 0.7584], ["O", 0.1581, 0.163, 0.8478], ["O", 0.4201, 0.1665, 0.859], ["Ti", 0.3837, 0.3338, 0.6981], ["O", 0.6184, 0.1271, 0.8181], ["O", 0.3634, 0.6367, 0.9567], ["O", 0.0506, 0.528, 0.9587], ["Ti", 0.4123, 0.5304, 0.8629], ["O", 0.5032, 0.4245, 0.7773], ["Hf", 0.9263, 0.4839, 0.8752], ["Ti", 0.8856, 0.8138, 0.7138], ["O", 0.9515, 0.6721, 0.9015], ["O", 0.8618, 0.6289, 0.9606], ["O", 0.1743, 0.34, 0.959], ["O", 0.1045, 0.8544, 0.8435], ["O", 0.1678, 0.8418, 0.6811], ["O", 0.0435, 0.5354, 0.6807], ["O", 0.6499, 0.8784, 0.6827], ["Ti", 0.7358, 0.9315, 0.88], ["O", 0.3068, 0.8207, 0.725], ["O", 0.3028, 0.1423, 0.7923], ["O", 0.0075, 0.0301, 0.9585], ["O", 0.2865, 0.2739, 0.7341], ["O", 0.6156, 0.6065, 0.8533], ["O", 0.513, 0.7364, 0.7372], ["Ti", 0.0453, 0.6744, 0.9358], ["O", 0.0791, 0.1405, 0.7659], ["O", 0.6679, 0.5897, 0.9106], ["O", 0.7711, 0.6705, 0.795], ["O", 0.8166, 0.1925, 0.9568], ["Hf", 0.5434, 0.0886, 0.8622], ["O", 0.8482, 0.8566, 0.8718], ["Ti", 0.3202, 0.2085, 0.8329], ["O", 0.4143, 0.4008, 0.8336], ["Hf", 0.8995, 0.0719, 0.7909], ["O", 0.2053, 0.4238, 0.8515], ["O", 0.1628, 0.8413, 0.9583], ["O", 0.6441, 0.0306, 0.7315], ["Hf", 0.1958, 0.5019, 0.9277], ["O", 0.5406, 0.3553, 0.722], ["Ti", 0.7415, 0.4879, 0.7172], ["Ti", 0.7641, 0.3078, 0.8195], ["O", 0.0154, 0.3805, 0.9004], ["O", 0.5748, 0.2104, 0.7662], ["Ti", 0.779, 0.6735, 0.8762], ["O", 0.0758, 0.968, 0.7278], ["O", 0.3781, 0.8967, 0.8455], ["O", 0.9522, 0.1952, 0.7273], ["O", 0.9063, 0.1041, 0.8339], ["Hf", 0.0356, 0.2343, 0.8659], ["Ti", 0.3202, 0.993, 0.7027], ["Ti", 0.709, 0.487, 0.9397], ["O", 0.1183, 0.6251, 0.854], ["Hf", 0.9655, 0.7313, 0.8101], ["O", 0.1899, 0.2935, 0.6842], ["Ti", 0.9718, 0.4368, 0.7653], ["Ti", 0.0884, 0.1596, 0.7183], ["O", 0.6705, 0.4003, 0.8156], ["O", 0.137, 0.8237, 0.779], ["O", 0.724, 0.4293, 0.6791], ["O", 0.5441, 0.6754, 0.796], ["O", 0.6919, 0.9355, 0.7879], ["O", 0.5486, 0.5151, 0.959]]}, "structure_after_r2scan": {"lattice_angstrom": [[9.567, 5.524, 0.0], [-9.567, 5.524, 0.0], [0.0, 0.0, 43.853]], "sites_fractional": [["Ga", 0.0039, 0.5048, 0.6392], ["Ga", 0.1653, 0.8351, 0.6377], ["Ga", 0.9923, 0.0022, 0.6432], ["Ga", 0.1676, 0.3303, 0.6427], ["Ga", 0.3346, 0.6697, 0.6388], ["Ga", 0.3329, 0.1652, 0.637], ["Ga", 0.4987, 0.5047, 0.6386], ["Ga", 0.6657, 0.8377, 0.6412], ["Ga", 0.5001, 0.0032, 0.6399], ["Ga", 0.6742, 0.3472, 0.6407], ["Ga", 0.8321, 0.6739, 0.6393], ["Ga", 0.8301, 0.1707, 0.6382], ["N", 0.1694, 0.671, 0.6243], ["N", 0.3336, 0.0001, 0.6241], ["N", 0.1629, 0.1637, 0.6259], ["N", 0.3277, 0.4987, 0.6254], ["N", 0.5014, 0.8381, 0.6247], ["N", 0.5015, 0.3366, 0.6254], ["N", 0.6633, 0.6709, 0.6249], ["N", 0.831, 0.0025, 0.6253], ["N", 0.6631, 0.1742, 0.6254], ["N", 0.8406, 0.5107, 0.6245], ["N", 0.0013, 0.8414, 0.6254], ["N", 0.0034, 0.3357, 0.6265], ["Ga", 0.1672, 0.6672, 0.5803], ["Ga", 0.3337, 0.9997, 0.5801], ["Ga", 0.1648, 0.1658, 0.5812], ["Ga", 0.3317, 0.4992, 0.5809], ["Ga", 0.5007, 0.8342, 0.5807], ["Ga", 0.501, 0.3341, 0.5807], ["Ga", 0.6661, 0.6677, 0.5806], ["Ga", 0.8332, 0.9995, 0.581], ["Ga", 0.6655, 0.1677, 0.5808], ["Ga", 0.8345, 0.5017, 0.5805], ["Ga", 0.0002, 0.8352, 0.5809], ["Ga", 0.0015, 0.3339, 0.5813], ["N", 0.0, 0.5, 0.566], ["N", 0.1667, 0.8333, 0.566], ["N", 0.0, 0.0, 0.566], ["N", 0.1667, 0.3333, 0.566], ["N", 0.3333, 0.6667, 0.566], ["N", 0.3333, 0.1667, 0.566], ["N", 0.5, 0.5, 0.566], ["N", 0.6667, 0.8333, 0.566], ["N", 0.5, 0.0, 0.566], ["N", 0.6667, 0.3333, 0.566], ["N", 0.8333, 0.6667, 0.566], ["N", 0.8333, 0.1667, 0.566], ["Ga", 0.0, 0.5, 0.5214], ["Ga", 0.1667, 0.8333, 0.5214], ["Ga", 0.0, 0.0, 0.5214], ["Ga", 0.1667, 0.3333, 0.5214], ["Ga", 0.3333, 0.6667, 0.5214], ["Ga", 0.3333, 0.1667, 0.5214], ["Ga", 0.5, 0.5, 0.5214], ["Ga", 0.6667, 0.8333, 0.5214], ["Ga", 0.5, 0.0, 0.5214], ["Ga", 0.6667, 0.3333, 0.5214], ["Ga", 0.8333, 0.6667, 0.5214], ["Ga", 0.8333, 0.1667, 0.5214], ["N", 0.1667, 0.6667, 0.5068], ["N", 0.3333, 1.0, 0.5068], ["N", 0.1667, 0.1667, 0.5068], ["N", 0.3333, 0.5, 0.5068], ["N", 0.5, 0.8333, 0.5068], ["N", 0.5, 0.3333, 0.5068], ["N", 0.6667, 0.6667, 0.5068], ["N", 0.8333, 1.0, 0.5068], ["N", 0.6667, 0.1667, 0.5068], ["N", 0.8333, 0.5, 0.5068], ["N", 0.0, 0.8333, 0.5068], ["N", 1.0, 0.3333, 0.5068], ["Ga", 0.1667, 0.6667, 0.4621], ["Ga", 0.3333, 1.0, 0.4621], ["Ga", 0.1667, 0.1667, 0.4621], ["Ga", 0.3333, 0.5, 0.4621], ["Ga", 0.5, 0.8333, 0.4621], ["Ga", 0.5, 0.3333, 0.4621], ["Ga", 0.6667, 0.6667, 0.4621], ["Ga", 0.8333, 1.0, 0.4621], ["Ga", 0.6667, 0.1667, 0.4621], ["Ga", 0.8333, 0.5, 0.4621], ["Ga", 0.0, 0.8333, 0.4621], ["Ga", 1.0, 0.3333, 0.4621], ["N", 0.0, 0.5, 0.4475], ["N", 0.1667, 0.8333, 0.4475], ["N", 0.0, 0.0, 0.4475], ["N", 0.1667, 0.3333, 0.4475], ["N", 0.3333, 0.6667, 0.4475], ["N", 0.3333, 0.1667, 0.4475], ["N", 0.5, 0.5, 0.4475], ["N", 0.6667, 0.8333, 0.4475], ["N", 0.5, 0.0, 0.4475], ["N", 0.6667, 0.3333, 0.4475], ["N", 0.8333, 0.6667, 0.4475], ["N", 0.8333, 0.1667, 0.4475], ["Ga", 0.0, 0.5, 0.4029], ["Ga", 0.1667, 0.8333, 0.4029], ["Ga", 0.0, 0.0, 0.4029], ["Ga", 0.1667, 0.3333, 0.4029], ["Ga", 0.3333, 0.6667, 0.4029], ["Ga", 0.3333, 0.1667, 0.4029], ["Ga", 0.5, 0.5, 0.4029], ["Ga", 0.6667, 0.8333, 0.4029], ["Ga", 0.5, 0.0, 0.4029], ["Ga", 0.6667, 0.3333, 0.4029], ["Ga", 0.8333, 0.6667, 0.4029], ["Ga", 0.8333, 0.1667, 0.4029], ["N", 0.1667, 0.6667, 0.3883], ["N", 0.3333, 1.0, 0.3883], ["N", 0.1667, 0.1667, 0.3883], ["N", 0.3333, 0.5, 0.3883], ["N", 0.5, 0.8333, 0.3883], ["N", 0.5, 0.3333, 0.3883], ["N", 0.6667, 0.6667, 0.3883], ["N", 0.8333, 1.0, 0.3883], ["N", 0.6667, 0.1667, 0.3883], ["N", 0.8333, 0.5, 0.3883], ["N", 0.0, 0.8333, 0.3883], ["N", 1.0, 0.3333, 0.3883], ["H", 0.3333, 1.0, 0.3651], ["H", 0.1667, 0.1667, 0.3651], ["H", 0.3333, 0.5, 0.3651], ["H", 0.5, 0.8333, 0.3651], ["H", 0.6667, 0.6667, 0.3651], ["H", 0.6667, 0.1667, 0.3651], ["H", 0.8333, 0.5, 0.3651], ["H", 0.0, 0.8333, 0.3651], ["H", 1.0, 0.3333, 0.3651], ["Ga", 0.0029, 0.4972, 0.9999], ["Ga", 0.1664, 0.8309, 0.0018], ["Ga", 0.9968, 0.9973, 0.9997], ["Ga", 0.1682, 0.3342, 0.0018], ["Ga", 0.3398, 0.6637, 0.9978], ["Ga", 0.3333, 0.1643, 0.0002], ["Ga", 0.5049, 0.4973, 1.0], ["Ga", 0.6671, 0.8278, 0.0009], ["Ga", 0.4983, 0.9947, 0.0003], ["Ga", 0.6631, 0.3265, 0.0017], ["Ga", 0.8347, 0.6594, 0.0011], ["Ga", 0.8306, 0.165, 0.9976], ["N", 0.1721, 0.6657, 0.014], ["N", 0.3319, 0.9984, 0.015], ["N", 0.1666, 0.1647, 0.0144], ["N", 0.3375, 0.4985, 0.0147], ["N", 0.5, 0.8296, 0.0145], ["N", 0.4963, 0.3283, 0.0155], ["N", 0.6713, 0.6629, 0.0157], ["N", 0.8317, 0.9997, 0.0137], ["N", 0.6644, 0.1605, 0.0146], ["N", 0.835, 0.4926, 0.0154], ["N", 0.9988, 0.8311, 0.0143], ["N", 0.9985, 0.3294, 0.0142], ["Ga", 0.1681, 0.6664, 0.0588], ["Ga", 0.3336, 0.0004, 0.0594], ["Ga", 0.167, 0.1665, 0.0591], ["Ga", 0.3345, 0.5005, 0.059], ["Ga", 0.4995, 0.8325, 0.0589], ["Ga", 0.4991, 0.333, 0.0595], ["Ga", 0.6673, 0.6661, 0.0595], ["Ga", 0.833, 0.0006, 0.0586], ["Ga", 0.6667, 0.1656, 0.059], ["Ga", 0.8338, 0.499, 0.0595], ["Ga", 0.9994, 0.8332, 0.0592], ["Ga", 0.9991, 0.3326, 0.0589], ["N", 0.0, 0.5, 0.0738], ["N", 0.1667, 0.8333, 0.0738], ["N", 0.0, 0.0, 0.0738], ["N", 0.1667, 0.3333, 0.0738], ["N", 0.3333, 0.6667, 0.0738], ["N", 0.3333, 0.1667, 0.0738], ["N", 0.5, 0.5, 0.0738], ["N", 0.6667, 0.8333, 0.0738], ["N", 0.5, 0.0, 0.0738], ["N", 0.6667, 0.3333, 0.0738], ["N", 0.8333, 0.6667, 0.0738], ["N", 0.8333, 0.1667, 0.0738], ["Ga", 0.0, 0.5, 0.1184], ["Ga", 0.1667, 0.8333, 0.1184], ["Ga", 0.0, 0.0, 0.1184], ["Ga", 0.1667, 0.3333, 0.1184], ["Ga", 0.3333, 0.6667, 0.1184], ["Ga", 0.3333, 0.1667, 0.1184], ["Ga", 0.5, 0.5, 0.1184], ["Ga", 0.6667, 0.8333, 0.1184], ["Ga", 0.5, 0.0, 0.1184], ["Ga", 0.6667, 0.3333, 0.1184], ["Ga", 0.8333, 0.6667, 0.1184], ["Ga", 0.8333, 0.1667, 0.1184], ["N", 0.1667, 0.6667, 0.133], ["N", 0.3333, 1.0, 0.133], ["N", 0.1667, 0.1667, 0.133], ["N", 0.3333, 0.5, 0.133], ["N", 0.5, 0.8333, 0.133], ["N", 0.5, 0.3333, 0.133], ["N", 0.6667, 0.6667, 0.133], ["N", 0.8333, 1.0, 0.133], ["N", 0.6667, 0.1667, 0.133], ["N", 0.8333, 0.5, 0.133], ["N", 0.0, 0.8333, 0.133], ["N", 1.0, 0.3333, 0.133], ["Ga", 0.1667, 0.6667, 0.1777], ["Ga", 0.3333, 1.0, 0.1777], ["Ga", 0.1667, 0.1667, 0.1777], ["Ga", 0.3333, 0.5, 0.1777], ["Ga", 0.5, 0.8333, 0.1777], ["Ga", 0.5, 0.3333, 0.1777], ["Ga", 0.6667, 0.6667, 0.1777], ["Ga", 0.8333, 1.0, 0.1777], ["Ga", 0.6667, 0.1667, 0.1777], ["Ga", 0.8333, 0.5, 0.1777], ["Ga", 0.0, 0.8333, 0.1777], ["Ga", 1.0, 0.3333, 0.1777], ["N", 0.0, 0.5, 0.1923], ["N", 0.1667, 0.8333, 0.1923], ["N", 0.0, 0.0, 0.1923], ["N", 0.1667, 0.3333, 0.1923], ["N", 0.3333, 0.6667, 0.1923], ["N", 0.3333, 0.1667, 0.1923], ["N", 0.5, 0.5, 0.1923], ["N", 0.6667, 0.8333, 0.1923], ["N", 0.5, 0.0, 0.1923], ["N", 0.6667, 0.3333, 0.1923], ["N", 0.8333, 0.6667, 0.1923], ["N", 0.8333, 0.1667, 0.1923], ["Ga", 0.0, 0.5, 0.2369], ["Ga", 0.1667, 0.8333, 0.2369], ["Ga", 0.0, 0.0, 0.2369], ["Ga", 0.1667, 0.3333, 0.2369], ["Ga", 0.3333, 0.6667, 0.2369], ["Ga", 0.3333, 0.1667, 0.2369], ["Ga", 0.5, 0.5, 0.2369], ["Ga", 0.6667, 0.8333, 0.2369], ["Ga", 0.5, 0.0, 0.2369], ["Ga", 0.6667, 0.3333, 0.2369], ["Ga", 0.8333, 0.6667, 0.2369], ["Ga", 0.8333, 0.1667, 0.2369], ["N", 0.1667, 0.6667, 0.2515], ["N", 0.3333, 1.0, 0.2515], ["N", 0.1667, 0.1667, 0.2515], ["N", 0.3333, 0.5, 0.2515], ["N", 0.5, 0.8333, 0.2515], ["N", 0.5, 0.3333, 0.2515], ["N", 0.6667, 0.6667, 0.2515], ["N", 0.8333, 1.0, 0.2515], ["N", 0.6667, 0.1667, 0.2515], ["N", 0.8333, 0.5, 0.2515], ["N", 0.0, 0.8333, 0.2515], ["N", 1.0, 0.3333, 0.2515], ["H", 0.3333, 1.0, 0.2748], ["H", 0.1667, 0.1667, 0.2748], ["H", 0.3333, 0.5, 0.2748], ["H", 0.5, 0.8333, 0.2748], ["H", 0.6667, 0.6667, 0.2748], ["H", 0.6667, 0.1667, 0.2748], ["H", 0.8333, 0.5, 0.2748], ["H", 0.0, 0.8333, 0.2748], ["H", 1.0, 0.3333, 0.2748], ["Ti", 0.1513, 0.1686, 0.942], ["O", 0.7354, 0.2828, 0.8624], ["O", 0.9586, 0.0284, 0.6857], ["O", 0.7999, 0.1722, 0.6787], ["Ti", 0.5344, 0.6551, 0.9357], ["O", 0.8313, 0.7537, 0.6762], ["O", 0.4451, 0.9069, 0.7795], ["O", 0.1233, 0.5906, 0.7448], ["Ti", 0.3245, 0.9842, 0.9397], ["Ti", 0.481, 0.8213, 0.7047], ["Ti", 0.2131, 0.8069, 0.866], ["O", 0.8245, 0.2184, 0.7819], ["O", 0.3596, 0.6895, 0.6803], ["Hf", 0.4973, 0.8084, 0.8146], ["Ti", 0.1057, 0.6697, 0.7069], ["O", 0.2775, 0.6677, 0.7995], ["O", 0.4809, 0.496, 0.68], ["O", 0.2881, 0.9355, 0.901], ["Ti", 0.7927, 0.0538, 0.7057], ["O", 0.9811, 0.9163, 0.7942], ["O", 0.7186, 0.645, 0.733], ["O", 0.6468, 0.7904, 0.9606], ["O", 0.1314, 0.1976, 0.9043], ["O", 0.4551, 0.9707, 0.9595], ["Ti", 0.6536, 0.7408, 0.7594], ["O", 0.8575, 0.596, 0.8486], ["O", 0.3598, 0.5123, 0.9049], ["O", 0.6252, 0.9287, 0.8509], ["O", 0.3432, 0.1543, 0.6798], ["O", 0.8489, 0.1039, 0.894], ["O", 0.5983, 0.7824, 0.9033], ["O", 0.9573, 0.3673, 0.839], ["Ti", 0.1445, 0.4997, 0.8226], ["O", 0.9483, 0.6735, 0.7181], ["O", 0.7998, 0.4019, 0.9151], ["O", 0.8086, 0.9015, 0.7389], ["O", 0.4683, 0.9863, 0.6824], ["O", 0.1734, 0.6585, 0.9121], ["O", 0.6299, 0.3214, 0.961], ["Ti", 0.2632, 0.7678, 0.7676], ["O", 0.096, 0.3969, 0.7879], ["Ti", 0.6224, 0.0759, 0.7702], ["Ti", 0.787, 0.2129, 0.9178], ["Ti", 0.6075, 0.5153, 0.8107], ["O", 0.962, 0.5376, 0.7952], ["O", 0.6091, 0.0973, 0.9064], ["O", 0.303, 0.1356, 0.956], ["Ti", 0.1403, 0.007, 0.7685], ["O", 0.4075, 0.6613, 0.8484], ["O", 0.8259, 0.4098, 0.7389], ["O", 0.3256, 0.0558, 0.7398], ["Ti", 0.4401, 0.2557, 0.7582], ["O", 0.158, 0.1517, 0.8482], ["O", 0.4223, 0.1578, 0.8586], ["Ti", 0.3842, 0.3317, 0.6979], ["O", 0.6151, 0.1139, 0.8176], ["O", 0.3582, 0.6309, 0.9564], ["O", 0.0455, 0.5209, 0.9583], ["Ti", 0.4084, 0.5187, 0.8629], ["O", 0.5047, 0.4192, 0.7775], ["Hf", 0.9226, 0.4749, 0.8746], ["Ti", 0.8851, 0.8095, 0.714], ["O", 0.9438, 0.6626, 0.9016], ["O", 0.8568, 0.6227, 0.9601], ["O", 0.1695, 0.3337, 0.9589], ["O", 0.1067, 0.847, 0.8433], ["O", 0.1686, 0.8399, 0.6807], ["O", 0.0435, 0.535, 0.6802], ["O", 0.6512, 0.8785, 0.6824], ["Ti", 0.7302, 0.9198, 0.8808], ["O", 0.3066, 0.8189, 0.7246], ["O", 0.3009, 0.138, 0.7918], ["O", 0.0042, 0.0216, 0.9581], ["O", 0.2871, 0.272, 0.7341], ["O", 0.6127, 0.5943, 0.8529], ["O", 0.513, 0.7324, 0.7368], ["Ti", 0.0405, 0.6676, 0.9356], ["O", 0.078, 0.1344, 0.765], ["O", 0.6611, 0.5765, 0.9103], ["O", 0.7711, 0.661, 0.7946], ["O", 0.8183, 0.1865, 0.9563], ["Hf", 0.5436, 0.0789, 0.862], ["O", 0.8429, 0.8468, 0.8713], ["Ti", 0.3195, 0.1988, 0.8329], ["O", 0.4123, 0.3897, 0.8336], ["Hf", 0.8975, 0.0625, 0.7896], ["O", 0.2021, 0.4127, 0.8508], ["O", 0.1587, 0.835, 0.9582], ["O", 0.6415, 0.0236, 0.731], ["Hf", 0.1901, 0.4932, 0.9274], ["O", 0.5398, 0.3499, 0.7219], ["Ti", 0.74, 0.4831, 0.7176], ["Ti", 0.7632, 0.2937, 0.8191], ["O", 0.0122, 0.3711, 0.8997], ["O", 0.5711, 0.2017, 0.7654], ["Ti", 0.7752, 0.6633, 0.8763], ["O", 0.074, 0.9651, 0.7267], ["O", 0.3776, 0.8863, 0.8459], ["O", 0.9517, 0.193, 0.7271], ["O", 0.9108, 0.1024, 0.832], ["Hf", 0.0349, 0.2238, 0.8654], ["Ti", 0.32, 0.9893, 0.7024], ["Ti", 0.7061, 0.4782, 0.9391], ["O", 0.1166, 0.6167, 0.8541], ["Hf", 0.9665, 0.7273, 0.8099], ["O", 0.1924, 0.2932, 0.6839], ["Ti", 0.9736, 0.4341, 0.7649], ["Ti", 0.0891, 0.1584, 0.718], ["O", 0.6754, 0.3913, 0.8141], ["O", 0.1373, 0.8198, 0.7784], ["O", 0.7246, 0.4304, 0.679], ["O", 0.5451, 0.669, 0.7958], ["O", 0.6891, 0.9274, 0.7872], ["O", 0.5433, 0.5087, 0.9589]]}, "definitions": "The barrier for holes is the channel's valence edge less the insulator's, and that for electrons is the insulator's conduction edge less the channel's. By our own rule, the glass's valence edge passes over one filled level for every 20 anions, which in oxides usually puts it 0.2 to 0.7 eV under the highest, and with nitrogen can put it further. Its conduction edge passes over up to as many empty levels that are spread over fewer than ten atoms.", "run_times": ["r²SCAN and HSE06 on the channel's crystal (4 atoms): 11 s on 16 vCPUs (Intel Xeon).", "melt, quench and vibrations of the glass with PET-MAD, 6 runs (105 atoms): 1,801 to 2,863 s each on 4 vCPUs (AMD EPYC).", "r²SCAN relaxation of the glass in the DFT code, 6 runs (105 atoms): 238 to 705 s each on 16 vCPUs (AMD EPYC, Intel Xeon).", "levels of the glass in the DFT code, once with HSE06 and twice with dielectric-dependent PBE0, 6 runs (105 atoms): 349 to 1,155 s each on 16 vCPUs (AMD EPYC, Intel Xeon).", "melt and quench of the insulator on the channel with PET-MAD, 10 runs (282 atoms): 697 to 2,134 s each on 16 vCPUs (AMD EPYC, Intel Xeon).", "r²SCAN relaxation of the stack in the DFT code, 10 runs (372 atoms): 369 to 894 s each on 16 vCPUs (AMD EPYC)."]}